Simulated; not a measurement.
{"formula": "Sr4Zn3Al", "space_group": "Pmm2", "property": "Bader charges", "method": {"name": "r²SCAN, with Bader's analysis of the density", "program": "our DFT code", "known_error": "In our tests on over 100 crystals, our DFT code's and VASP's mean charges of an element differed by 0.01 e in the median, and by about 0.3 e at most, in perchlorates, where our DFT code's match a calculation with all the electrons."}, "notes": ["Sites are numbered by element in the order of the structure's list, and are given only where an element's atoms differ by 0.05 e or more.", "A Bader charge is not an oxidation state: in a salt it's usually smaller, and in an alloy it also counts how the atoms share the space.", "Our own script averages the atoms' charges, and gives any maximum of the density on a bond between two like atoms of a non-metal or metalloid to those atoms.", "Electrons between the atoms, as in an electride, count as an atom's unless the density has a maximum there."], "caution": "The crystal's structure or ground state is in some doubt; see the notes after the results.", "values": {"mean_charges_e": {"Sr": 1.24, "Zn": -1.39, "Al": -0.77}, "charges_of_unlike_sites_e": {"Zn1": -1.2, "Zn2": -1.74, "Zn3": -1.24}, "mean_basin_volumes_Å3": {"Sr": 24.8, "Zn": 39.2, "Al": 38.0}}, "structure": {"cell": {"a": 4.597, "b": 4.982, "c": 11.131}, "sites": [["Sr", "1a", 0, 0, 0], ["Sr", "1b", 0, 0.5, 0.4968], ["Sr", "1c", 0.5, 0, 0.2919], ["Sr", "1d", 0.5, 0.5, 0.7867], ["Zn", "1a", 0, 0, 0.6906], ["Zn", "1b", 0, 0.5, 0.1927], ["Zn", "1c", 0.5, 0, 0.5946], ["Al", "1d", 0.5, 0.5, 0.0966]], "relaxed_in": "r²SCAN", "starting_structure": "a calculated one from the Alexandria database"}, "ground_state": {"method": "r²SCAN", "program": "our DFT code", "energy_above_hull_meV_per_atom": 19, "magnetic_order": "ferromagnetic", "kind_of_order_is_decided_in_this_method": false}, "notes_on_the_results": {"notes": ["The remaining notes are on the crystal's structure and ground state.", "DFT often gives a metal weak moments that the real one lacks, so this one's may not be real."]}, "run_times": {"this_property": ["Our DFT code, r²SCAN single point with Bader charges (8 atoms, 336 k-points, spin-polarised): 40 s on 16 vCPUs (AMD EPYC)."]}}